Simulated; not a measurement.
{"material": "Pbcn W₂C(101) on Fm-3m Pt(110)", "family": "joints between two conductors", "design": {"substrate": "Pt", "film": "W2C", "fit": 1}, "method": "One abrupt interface between two stoichiometric slabs in vacuum, at 0 K, with the film strained to the substrate. Indices are on the axes of each space group's standard setting. Each crystal was relaxed beforehand in r²SCAN+rVV10 in VASP. The learned potential PET-MAD ranked its faces and endings, and with D3 chose the arrangement, and but for magnetic metals and some other magnets set the film's thinning and inner displacements and each slab's far face, which DFT holds as they are. r²SCAN+rVV10 in our DFT code (PAW, 480 eV, dipole correction) relaxed up to 6 Å on each side of the interface, and the same atoms of each slab alone, for up to three pairs of endings. The values are those of the pair with the highest work of separation less the cost of its two cuts, which is the potential's less what the bare slabs gain in DFT.", "check_against_measurements": {"summary": "The works were compared with published values for 30 pairs. The 6 pairs of solid elements, whose values rest on estimated surface energies, were 0.27 J/m² off (root mean square), but the 24 of a metal on a carbide, nitride or boride, mostly measured as liquid drops and then raised by 28% (the median by which the solid metals' calculated surface energies exceed their liquids' measured surface tensions), were 1.3 J/m² too high on average, and their differences hardly beat predicting none (1.15 against 1.26 J/m²). The work functions of 41 faces, nearly all of elements, were 0.31 eV off, and 0.11 eV too low on average. Works between other compounds, and the distance, are unchecked. About a fifth of the library was added after this comparison: most of its magnets, ordered alloys and semimetals, every crystal of over 24 atoms, and those with Pr, Nd or a noble gas.", "properties": {"work of separation": {"bar": "missed, with an error in a change of 1.18 J/m², against a bar of 0.45 and 1.44 for predicting no change", "least_change_taken_as_resolved": "1.45 J/m²"}, "contact potential": {"bar": "missed, with an error in a change of 0.41 eV, against a bar of 0.30 and 0.82 for predicting no change", "least_change_taken_as_resolved": "0.45 eV"}}}, "warnings": ["Nothing tests how far the two crystals would react in time, or whether this interface could be grown. Other faces, endings or oxygen contents can give very different values."], "caution": "Some of these results are doubtful; see the notes after them.", "substrate": {"formula": "Pt", "space_group": "Fm-3m", "lattice_lengths_A": [3.935, 3.935, 3.935], "face": "(110)", "cells_in_the_ending": 1, "outer_planes_before_relaxing": "Pt, Pt at 1.4 Å, Pt at 2.8 Å", "bare_work_function_eV": 5.45}, "film": {"formula": "W2C", "space_group": "Pbcn", "lattice_lengths_A": [4.705, 6.063, 5.194], "face": "(101)", "cells_in_the_ending": 1, "outer_planes_before_relaxing": "W, W₂ at 1.2 Å, WC₂ at 1.5 Å, W at 1.7 Å (the cut goes through a plane of W₂, and leaves it partly filled, with W)", "on_the_relaxed_bare_face": "each element's outermost atom lies at a depth of 0.0 Å for W and 0.7 Å for C", "note": "The lattice lengths are the unstrained crystal's, and the bare levels the strained film's.", "bare_work_function_eV": 4.26}, "fit": "2 cells of W₂C(101) on 8 of Pt(110), with [11-1] along [3-3-2], in 87.6 Å² and 156 atoms; the film is strained by +4.3% and −1.2% in the plane and −0.9% along its normal", "values": {"work_of_separation_J_per_m2": 5.47, "shortest_distance_across_A": 2.15, "contact_potential_eV": -1.19}, "standard_errors": {}, "definitions": {"work_of_separation_J_per_m2": "The energy to part the interface into two relaxed slabs, with the film still strained.", "shortest_distance_across_A": "The shortest distance between an atom of the substrate and one of the film.", "contact_potential_eV": "The film's work function less the substrate's, on the bare faces that join."}, "search": ["the learned potential PET-MAD, with D3's dispersion, relaxed 30 placings of 3 pairs of endings, and has a work of separation of 5.51 J/m² for this one", "W₂C ends, before relaxing and in one cell of its face, in W, W₂ at 1.2 Å, WC₂ at 1.5 Å, W at 1.7 Å (the cut goes through a plane of W₂, and leaves it partly filled, with W)"], "other_endings": ["in the same DFT with W₂C ending in W₂, WC₂ at 0.4 Å, W at 0.6 Å, W₂ at 1.8 Å, which ranks 0.83 J/m² behind: contact potential −0.96 eV and work of separation 4.61 J/m², with a bare work function of 4.49 eV for W₂C and C–Pt nearest across (its joined cell's furthest atom, of Pt, moved 1.65 Å; less sure, for a rearranged joined cell)", "in the same DFT with W₂C ending in WC₂, W₂ at 0.5 Å, W₂ at 1.7 Å, WC₂ at 2.1 Å (the cut goes through a plane of W₂C₂, and leaves it partly filled, with WC₂), which ranks 1.15 J/m² behind: contact potential −0.91 eV and work of separation 4.35 J/m², with a bare work function of 4.54 eV for W₂C and C–Pt nearest across (its joined cell's furthest atom, of Pt, moved 2.22 Å; less sure, for a rearranged joined cell)"], "bonding": "shortest distance across 2.15 Å (C–Pt, the film's atom first); contacts within 1.17 times their covalent radii and 0.7 Å of both atoms' shortest: C–Pt 4.6 per nm² at 2.15–2.29 Å, W–Pt 36.5 per nm² at 2.48–3.27 Å", "structure": {"cell_A": [[-8.348, -3.935, 0.0], [5.566, -7.871, 0.0], [0.0, 0.0, 38.4]], "symbols": "Pt Pt Pt Pt Pt Pt Pt Pt Pt Pt Pt Pt Pt Pt Pt Pt Pt Pt Pt Pt Pt Pt Pt Pt Pt Pt Pt Pt Pt Pt Pt Pt Pt Pt Pt Pt Pt Pt Pt Pt Pt Pt Pt Pt Pt Pt Pt Pt Pt Pt Pt Pt Pt Pt Pt Pt Pt Pt Pt Pt Pt Pt Pt Pt Pt Pt Pt Pt Pt Pt Pt Pt W C C W W W W C C W W W W C C W W W W C C W W W W C C W W W W C C W W W W C C W W W W C C W W W W C C W W W W C C W W W W C C W W W W C C W W W W C C W W W W C C W W W", "substrate_atoms": 72, "positions_from_the_learned_potential_A": [[-5.55, -3.93, 7.35], [-4.17, -1.97, 8.53], [-2.78, -3.93, 10.03], [-4.17, -1.97, 11.41], [-5.57, -3.94, 12.78], [1.41, -9.83, 14.12], [-5.55, -4.01, 15.62], [-4.12, -1.96, 16.73], [1.46, -9.76, 19.31], [-2.77, -7.87, 7.35], [-1.38, -5.9, 8.53], [0.0, -7.87, 10.03], [-1.39, -5.9, 11.41], [-2.78, -7.87, 12.78], [-1.37, -5.91, 14.1], [-2.78, -7.94, 15.61], [-1.34, -5.97, 16.74], [-2.57, -7.95, 18.51], [-2.77, -3.93, 7.35], [-1.38, -1.97, 8.53], [0.0, -3.93, 10.03], [-1.39, -1.97, 11.41], [-2.78, -3.94, 12.78], [-1.35, -1.92, 14.24], [-2.79, -3.97, 15.39], [-1.34, -1.71, 17.17], [-2.51, -3.94, 17.95], [0.01, -7.87, 7.35], [1.4, -5.9, 8.53], [2.79, -7.87, 10.03], [1.39, -5.9, 11.41], [-0.0, -7.87, 12.78], [1.42, -5.83, 14.29], [0.02, -7.87, 15.44], [1.12, -5.25, 17.79], [0.06, -7.83, 18.11], [0.01, -3.93, 7.35], [-6.95, -5.9, 8.53], [-5.56, -7.87, 10.03], [-6.95, -5.9, 11.41], [-0.0, -3.94, 12.78], [1.38, -1.97, 14.27], [-0.0, -3.84, 15.68], [1.37, -2.04, 17.21], [-0.16, -3.16, 19.29], [-8.34, -3.93, 7.35], [-1.38, -9.84, 8.53], [-5.56, -3.93, 10.03], [-1.39, -9.84, 11.41], [0.0, 0.0, 12.78], [-1.41, -9.91, 14.23], [-2.74, -11.77, 15.75], [-1.28, -9.99, 17.16], [-5.61, -4.09, 18.55], [2.79, -7.87, 7.35], [-4.17, -9.84, 8.53], [-2.78, -11.8, 10.03], [-4.17, -9.84, 11.41], [2.78, -7.87, 12.78], [-4.18, -9.81, 14.25], [2.8, -7.73, 15.61], [-4.0, -9.74, 17.19], [2.7, -7.49, 18.26], [-5.55, -7.87, 7.35], [-4.17, -5.9, 8.53], [-2.78, -7.87, 10.03], [-4.17, -5.9, 11.41], [2.78, -3.94, 12.78], [-4.22, -5.97, 14.19], [2.76, -3.99, 15.78], [-4.16, -5.93, 17.03], [-5.34, -7.65, 18.82], [-1.85, -7.2, 30.83], [-0.0, -6.4, 31.05], [-3.89, -6.76, 30.89], [1.14, -8.12, 30.53], [1.54, -5.3, 30.33], [-3.5, -5.15, 29.46], [-2.72, -2.29, 29.33], [-1.69, -4.13, 29.28], [0.76, -9.56, 29.14], [0.04, -3.04, 28.97], [-0.68, -5.95, 28.93], [-4.98, -3.22, 27.73], [-5.72, -6.15, 27.68], [-3.91, -5.08, 27.43], [-0.81, -7.54, 27.46], [-2.87, -6.96, 27.19], [-2.14, -4.0, 27.12], [-0.33, -6.09, 26.0], [0.41, -3.13, 25.96], [1.44, -5.02, 25.71], [-1.65, -2.53, 25.7], [-3.73, -1.96, 25.45], [-4.41, -4.9, 25.4], [-1.87, -4.09, 24.33], [-2.57, -7.05, 24.23], [-0.78, -5.93, 24.01], [-4.66, -6.47, 23.99], [0.28, -7.79, 23.72], [1.0, -4.87, 23.63], [-4.17, -4.97, 22.62], [-3.45, -2.0, 22.48], [-2.36, -3.9, 22.37], [1.47, -3.45, 22.17], [-0.58, -2.79, 22.02], [-1.29, -5.77, 22.02], [1.35, -5.02, 20.67], [0.55, -7.72, 20.83], [-4.66, -4.87, 20.38], [-1.54, -7.4, 20.45], [-3.58, -6.66, 20.48], [-2.82, -3.91, 20.4], [-0.98, -5.71, 19.34], [-0.46, -1.29, 30.83], [-6.96, -4.43, 31.05], [3.07, -8.73, 30.89], [-5.82, -6.15, 30.53], [-5.42, -3.34, 30.33], [3.46, -7.12, 29.46], [-4.11, -8.19, 29.33], [-3.09, -10.03, 29.28], [2.15, -3.66, 29.14], [-1.35, -8.94, 28.97], [-7.64, -3.99, 28.93], [1.98, -5.19, 27.73], [1.24, -8.12, 27.68], [3.05, -7.05, 27.43], [0.58, -1.64, 27.46], [-1.48, -1.06, 27.19], [-3.53, -9.91, 27.12], [-7.29, -4.12, 26.0], [-0.98, -9.04, 25.96], [-5.52, -3.05, 25.71], [-3.04, -8.44, 25.7], [-5.12, -7.86, 25.45], [2.55, -6.87, 25.4], [-3.29, -9.98, 24.26], [-1.17, -1.14, 24.2], [-7.76, -3.95, 23.95], [2.33, -8.4, 23.97], [-6.72, -5.85, 23.67], [-5.98, -2.86, 23.69], [2.84, -6.95, 22.5], [-4.81, -7.96, 22.47], [-3.73, -9.81, 22.16], [0.08, -9.26, 22.22], [-1.97, -8.66, 22.01], [-2.58, -11.63, 21.88], [-5.68, -3.12, 21.02], [-6.41, -5.91, 20.75], [2.4, -6.81, 20.31], [-0.03, -1.36, 20.38], [3.54, -8.69, 20.43], [-4.16, -9.75, 20.07], [-8.29, -3.92, 18.68]], "relaxed_positions_A": [[-5.55, -3.93, 7.35], [-4.17, -1.97, 8.53], [-2.78, -3.93, 10.03], [-4.17, -1.97, 11.41], [-5.57, -3.94, 12.78], [1.4, -9.83, 14.11], [-5.56, -4.03, 15.62], [-4.15, -1.96, 16.72], [1.46, -9.74, 19.29], [-2.77, -7.87, 7.35], [-1.38, -5.9, 8.53], [0.0, -7.87, 10.03], [-1.39, -5.9, 11.41], [-2.78, -7.87, 12.78], [-1.38, -5.91, 14.12], [-2.77, -7.94, 15.6], [-1.38, -5.94, 16.78], [-2.58, -7.93, 18.54], [-2.77, -3.93, 7.35], [-1.38, -1.97, 8.53], [0.0, -3.93, 10.03], [-1.39, -1.97, 11.41], [-2.78, -3.94, 12.78], [-1.35, -1.9, 14.22], [-2.77, -3.94, 15.39], [-1.37, -1.77, 17.1], [-2.62, -3.94, 17.96], [0.01, -7.87, 7.35], [1.4, -5.9, 8.53], [2.79, -7.87, 10.03], [1.39, -5.9, 11.41], [0.0, -7.87, 12.78], [1.42, -5.84, 14.26], [0.01, -7.86, 15.44], [1.12, -5.22, 17.83], [0.06, -7.8, 18.1], [0.01, -3.93, 7.35], [-6.95, -5.9, 8.53], [-5.56, -7.87, 10.03], [-6.95, -5.9, 11.41], [0.0, -3.94, 12.78], [1.39, -1.99, 14.27], [0.01, -3.9, 15.62], [1.33, -2.06, 17.2], [-0.22, -3.14, 19.3], [-8.34, -3.93, 7.35], [-1.38, -9.84, 8.53], [-5.56, -3.93, 10.03], [-1.39, -9.84, 11.41], [0.0, 0.0, 12.78], [-1.4, -9.92, 14.23], [-2.75, -11.78, 15.74], [-1.29, -9.99, 17.16], [-5.65, -4.12, 18.57], [2.79, -7.87, 7.35], [-4.17, -9.84, 8.53], [-2.78, -11.8, 10.03], [-4.17, -9.84, 11.41], [2.78, -7.87, 12.78], [-4.17, -9.82, 14.25], [2.78, -7.75, 15.59], [-3.98, -9.72, 17.19], [2.71, -7.47, 18.24], [-5.55, -7.87, 7.35], [-4.17, -5.9, 8.53], [-2.78, -7.87, 10.03], [-4.17, -5.9, 11.41], [2.78, -3.94, 12.78], [-4.2, -5.98, 14.2], [2.75, -4.02, 15.79], [-4.2, -5.94, 17.0], [-5.35, -7.59, 18.87], [-1.87, -7.16, 30.86], [-0.03, -6.36, 31.08], [-3.91, -6.72, 30.92], [1.11, -8.08, 30.56], [1.51, -5.26, 30.36], [-3.52, -5.11, 29.49], [-2.74, -2.25, 29.36], [-1.72, -4.09, 29.31], [0.73, -9.52, 29.17], [0.02, -3.0, 29.0], [-0.71, -5.91, 28.96], [-5.01, -3.18, 27.76], [-5.74, -6.11, 27.71], [-3.93, -5.04, 27.46], [-0.83, -7.5, 27.49], [-2.9, -6.92, 27.22], [-2.16, -3.96, 27.14], [-0.36, -6.05, 26.03], [0.38, -3.09, 25.99], [1.42, -4.98, 25.74], [-1.68, -2.49, 25.73], [-3.75, -1.92, 25.48], [-4.43, -4.86, 25.42], [-1.84, -4.07, 24.36], [-2.59, -7.03, 24.23], [-0.8, -5.91, 24.04], [-4.65, -6.45, 24.01], [0.29, -7.77, 23.77], [0.98, -4.83, 23.66], [-4.16, -4.95, 22.65], [-3.46, -1.98, 22.49], [-2.36, -3.87, 22.42], [1.47, -3.42, 22.17], [-0.56, -2.76, 22.04], [-1.28, -5.73, 22.05], [1.34, -5.02, 20.67], [0.55, -7.7, 20.86], [-4.61, -4.84, 20.4], [-1.53, -7.34, 20.49], [-3.57, -6.65, 20.55], [-2.79, -3.87, 20.43], [-1.01, -5.68, 19.33], [-0.48, -1.25, 30.86], [-6.99, -4.39, 31.08], [3.04, -8.69, 30.92], [-5.84, -6.11, 30.56], [-5.45, -3.29, 30.36], [3.43, -7.08, 29.49], [-4.14, -8.15, 29.36], [-3.11, -9.99, 29.31], [2.12, -3.62, 29.17], [-1.37, -8.9, 29.0], [-7.66, -3.95, 28.96], [1.95, -5.15, 27.76], [1.22, -8.08, 27.71], [3.02, -7.01, 27.46], [0.56, -1.6, 27.49], [-1.5, -1.02, 27.22], [-3.56, -9.87, 27.14], [-7.32, -4.08, 26.03], [-1.01, -9.0, 25.99], [-5.54, -3.01, 25.74], [-3.07, -8.4, 25.73], [-5.14, -7.82, 25.48], [2.52, -6.83, 25.42], [-3.28, -9.95, 24.28], [-1.18, -1.1, 24.24], [-7.77, -3.94, 23.97], [2.33, -8.38, 23.99], [-6.7, -5.82, 23.73], [-6.03, -2.81, 23.72], [2.85, -6.94, 22.52], [-4.84, -7.94, 22.5], [-3.74, -9.78, 22.18], [0.07, -9.23, 22.25], [-1.98, -8.64, 22.05], [-2.6, -11.6, 21.91], [-5.6, -3.11, 21.06], [-6.42, -5.84, 20.8], [2.4, -6.83, 20.32], [-0.02, -1.3, 20.39], [3.55, -8.68, 20.43], [-4.19, -9.71, 20.1], [-8.33, -3.95, 18.55]], "largest_force_eV_per_A": 0.041}, "notes_on_the_results": {"warnings": ["The joined cell has rearranged, moving an atom of Pt in Pt by 2.7 Å, and another search could end elsewhere."]}, "run_times": ["structure search with the learned potential PET-MAD and D3 (156 atoms): 616 s on 16 vCPUs (AMD EPYC).", "r²SCAN+rVV10 relaxation of a slab in our DFT code, 7 runs (72 to 156 atoms): 93 to 822 s each on 16 vCPUs (AMD EPYC, Intel Xeon).", "r²SCAN+rVV10 single point of a slab in our DFT code, 3 runs (156 atoms): 222 to 245 s each on 60 vCPUs (AMD EPYC).", "r²SCAN+rVV10 single point of a slab in our DFT code, 4 runs (72 to 84 atoms): 60 to 85 s each on 16 vCPUs (AMD EPYC, Intel Xeon)."]}